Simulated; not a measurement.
{"series": "recombinative desorption, as the site changes (reaction: H* + Br* → HBr(g); crystal: Si; face: (001)-2×1; cover of the other sites: H; site's atoms: Si and Ge)", "what_changes": "the site", "about": "These values are gathered from the members' own records, and the series may have further members that aren't given here. A pair of members is compared in the methods that have both. The methods disagree on it if two put it in opposite orders, each by more than any stated margin, and it's otherwise too close to tell if one is within that margin. Signs are counted likewise. A percentage is null where the mean size is within the margin. Agreement between methods doesn't show that they're right.", "quantities": [{"quantity": "the largest rise on the whole way from the reactants to the products, any desorption included, in eV", "methods_and_checks": [{"for": ["at neighbouring atoms of two dimers in one row (Si–H and Ge–Br)"], "about": "Plane-wave PAW DFT on slabs in the DFT code, with no zero-point terms. A learned potential proposed the structures, r²SCAN+rVV10 converged them, and any other method is a single point on those. This sort of step missed our check against measurements. Against 6 measured barriers to the desorption of H₂ from Si, Ge and diamond, and of HCl and HBr from Ge, with zero-point terms added and the lowest of our mechanisms for each, r²SCAN+rVV10 was off by 0.33 eV on average (15% of their mean size), and too high in 4. On the same structures the error was 0.34 eV (15%) in HSE06-D3(BJ), 0.43 eV (19%) in rev-vdW-DF2, 0.49 eV (21%) in RPBE. Of 8 differences over 0.3 eV between those cases, r²SCAN+rVV10 had the right sign in 8, and was off by 0.63 eV (39%) on average. Most of the references rest on desorption peaks with an assumed prefactor, and are uncertain by about 15%. The largest misses, on diamond, are each for one mechanism. RPBE has no dispersion term, so can put a state that dispersion binds, as it does a large adsorbed molecule, far too high. The methods' agreement is therefore also counted without it."}, {"for": ["at the two atoms of one dimer (Si–H and Ge–Br)"], "about": "Plane-wave PAW DFT on slabs in the DFT code, with no zero-point terms. A learned potential proposed the structures, r²SCAN+rVV10 converged them, and any other method is a single point on those. This sort of step missed our check against measurements. Against 6 measured barriers to the desorption of H₂ from Si, Ge and diamond, and of HCl and HBr from Ge, with zero-point terms added and the lowest of our mechanisms for each, r²SCAN+rVV10 was off by 0.33 eV on average (15% of their mean size), and too high in 4. On the same structures the error was 0.34 eV (15%) in HSE06-D3(BJ), 0.43 eV (19%) in rev-vdW-DF2, 0.49 eV (21%) in RPBE. Of 8 differences over 0.3 eV between those cases, r²SCAN+rVV10 had the right sign in 8, and was off by 0.63 eV (39%) on average. Most of the references rest on desorption peaks with an assumed prefactor, and are uncertain by about 15%. The largest misses, on diamond, are each for one mechanism. RPBE has no dispersion term, so can put a state that dispersion binds, as it does a large adsorbed molecule, far too high. The methods' agreement is therefore also counted without it. A value “on a cluster” is a hybrid's on the slab, corrected to the named method on a cluster that is cut from it, and so isn't independent of that hybrid's."}], "members": [{"member": "at neighbouring atoms of two dimers in one row (Si–H and Ge–Br)", "note": "No saddle was found.", "r²SCAN+rVV10": 2.87, "HSE06-D3(BJ)": 2.93, "rev-vdW-DF2": 2.77, "RPBE": 2.41}, {"member": "at the two atoms of one dimer (Si–H and Ge–Br)", "note": "Its own record lists a doubt.", "r²SCAN+rVV10": 2.7, "CCSD(T) on a cluster": 2.71, "HSE06-D3(BJ)": 2.71, "rev-vdW-DF2": 2.41, "RPBE": 2.24, "ωB97M-V": 2.78}], "agreement": {"margin": 0.03, "all methods but RPBE and CCSD(T) on a cluster": {"on_each_member's_sign": {"agree": 2, "disagree": 0}, "on_each_pair's_order": {"agree": 1, "disagree": 0}}, "all methods": {"on_each_member's_sign": {"agree": 2, "disagree": 0}, "on_each_pair's_order": {"agree": 1, "disagree": 0}}, "HSE06-D3(BJ) against r²SCAN+rVV10": {"on_each_member's_sign": {"agree": 2, "disagree": 0}, "on_each_pair's_order": {"agree": 1, "disagree": 0}, "mean_difference": 0.035, "mean_absolute_difference_as_percent_of_the_mean_size": 1.3, "mean_absolute_difference_in_changes_between_members_as_percent_of_their_mean_size": 29.4}, "rev-vdW-DF2 against r²SCAN+rVV10": {"on_each_member's_sign": {"agree": 2, "disagree": 0}, "on_each_pair's_order": {"agree": 1, "disagree": 0}, "mean_difference": -0.195, "mean_absolute_difference_as_percent_of_the_mean_size": 7.0, "mean_absolute_difference_in_changes_between_members_as_percent_of_their_mean_size": 111.8}, "RPBE against r²SCAN+rVV10": {"on_each_member's_sign": {"agree": 2, "disagree": 0}, "on_each_pair's_order": {"agree": 1, "disagree": 0}, "mean_difference": -0.46, "mean_absolute_difference_as_percent_of_the_mean_size": 16.5, "mean_absolute_difference_in_changes_between_members_as_percent_of_their_mean_size": 0.0}}}, {"quantity": "the reaction energy, in eV", "methods_and_checks": [{"for": ["at neighbouring atoms of two dimers in one row (Si–H and Ge–Br)"], "about": "Plane-wave PAW DFT on slabs in the DFT code, with no zero-point terms. A learned potential proposed the structures, r²SCAN+rVV10 converged them, and any other method is a single point on those. This sort of step missed our check against measurements. Against 6 measured barriers to the desorption of H₂ from Si, Ge and diamond, and of HCl and HBr from Ge, with zero-point terms added and the lowest of our mechanisms for each, r²SCAN+rVV10 was off by 0.33 eV on average (15% of their mean size), and too high in 4. On the same structures the error was 0.34 eV (15%) in HSE06-D3(BJ), 0.43 eV (19%) in rev-vdW-DF2, 0.49 eV (21%) in RPBE. Of 8 differences over 0.3 eV between those cases, r²SCAN+rVV10 had the right sign in 8, and was off by 0.63 eV (39%) on average. Most of the references rest on desorption peaks with an assumed prefactor, and are uncertain by about 15%. The largest misses, on diamond, are each for one mechanism. RPBE has no dispersion term, so can put a state that dispersion binds, as it does a large adsorbed molecule, far too high. The methods' agreement is therefore also counted without it."}, {"for": ["at the two atoms of one dimer (Si–H and Ge–Br)"], "about": "Plane-wave PAW DFT on slabs in the DFT code, with no zero-point terms. A learned potential proposed the structures, r²SCAN+rVV10 converged them, and any other method is a single point on those. This sort of step missed our check against measurements. Against 6 measured barriers to the desorption of H₂ from Si, Ge and diamond, and of HCl and HBr from Ge, with zero-point terms added and the lowest of our mechanisms for each, r²SCAN+rVV10 was off by 0.33 eV on average (15% of their mean size), and too high in 4. On the same structures the error was 0.34 eV (15%) in HSE06-D3(BJ), 0.43 eV (19%) in rev-vdW-DF2, 0.49 eV (21%) in RPBE. Of 8 differences over 0.3 eV between those cases, r²SCAN+rVV10 had the right sign in 8, and was off by 0.63 eV (39%) on average. Most of the references rest on desorption peaks with an assumed prefactor, and are uncertain by about 15%. The largest misses, on diamond, are each for one mechanism. RPBE has no dispersion term, so can put a state that dispersion binds, as it does a large adsorbed molecule, far too high. The methods' agreement is therefore also counted without it. A value “on a cluster” is a hybrid's on the slab, corrected to the named method on a cluster that is cut from it, and so isn't independent of that hybrid's."}], "members": [{"member": "at neighbouring atoms of two dimers in one row (Si–H and Ge–Br)", "r²SCAN+rVV10": 2.87, "HSE06-D3(BJ)": 2.93, "rev-vdW-DF2": 2.77, "RPBE": 2.41}, {"member": "at the two atoms of one dimer (Si–H and Ge–Br)", "note": "Its own record lists a doubt.", "r²SCAN+rVV10": 2.7, "CCSD(T) on a cluster": 2.71, "HSE06-D3(BJ)": 2.71, "rev-vdW-DF2": 2.41, "RPBE": 2.06, "ωB97M-V": 2.78}], "agreement": {"margin": 0.03, "all methods but RPBE and CCSD(T) on a cluster": {"on_each_member's_sign": {"agree": 2, "disagree": 0}, "on_each_pair's_order": {"agree": 1, "disagree": 0}}, "all methods": {"on_each_member's_sign": {"agree": 2, "disagree": 0}, "on_each_pair's_order": {"agree": 1, "disagree": 0}}, "HSE06-D3(BJ) against r²SCAN+rVV10": {"on_each_member's_sign": {"agree": 2, "disagree": 0}, "on_each_pair's_order": {"agree": 1, "disagree": 0}, "mean_difference": 0.035, "mean_absolute_difference_as_percent_of_the_mean_size": 1.3, "mean_absolute_difference_in_changes_between_members_as_percent_of_their_mean_size": 29.4}, "rev-vdW-DF2 against r²SCAN+rVV10": {"on_each_member's_sign": {"agree": 2, "disagree": 0}, "on_each_pair's_order": {"agree": 1, "disagree": 0}, "mean_difference": -0.195, "mean_absolute_difference_as_percent_of_the_mean_size": 7.0, "mean_absolute_difference_in_changes_between_members_as_percent_of_their_mean_size": 111.8}, "RPBE against r²SCAN+rVV10": {"on_each_member's_sign": {"agree": 2, "disagree": 0}, "on_each_pair's_order": {"agree": 1, "disagree": 0}, "mean_difference": -0.55, "mean_absolute_difference_as_percent_of_the_mean_size": 19.7, "mean_absolute_difference_in_changes_between_members_as_percent_of_their_mean_size": 105.9}}}]}